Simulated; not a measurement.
{"formula": "VNi2Ru", "space_group": "I-4m2", "property": "orbital make-up of the electronic states", "method": {"name": "r²SCAN, with Löwdin's projections of the states", "program": "our DFT code", "known_error": "In our tests on 61 crystals, our DFT code and VASP agreed within 0.05 eV on a centre and 1 point on a share nine times in ten, but another choice of orbitals often changes a share by 10 to 60% of itself, and typically moves a centre by 0.1 eV, or by 0.3 for an early metal's d and 0.7 for a metal's p."}, "notes": ["Our DFT code projects the states on free atoms' orbitals, made orthogonal by Löwdin's method, and our own script averages over energy, so counts and shares are approximate.", "A shell's centre is the mean energy of the middle 80% of its filled states, over all its element's atoms, and its marks are the means around their 10% and 90% points. Its count includes its share of the bonds, so a formally empty shell has one too.", "Energies are from the Fermi level, and states are counted down to −12 eV, or −17 for V 3d. A shell may have gaps between its marks, so its centre is a mean and needn't be a level. Weight in a distant band can pull a mark far out, and the centre too.", "Densities of states are of both spins, and are converged to about 5%, except beside narrow peaks and in dips. Those at the Fermi level are averaged over about 0.1 eV, so beside a steep edge they take in its tail.", "The rest of the states lies in shells that aren't named, such as most elements' outer s, or in no orbital, as between the atoms. Most metals' empty p shells aren't projected on, so their neighbours' counts and shares take in part of that weight."], "caution": "The crystal's structure or ground state is in some doubt; see the notes after the results.", "values": {"filled_shells": {"V 3d": {"electrons_per_atom": 3.9, "centre_eV": -2.24, "lower_mark_eV": -4.6, "upper_mark_eV": -0.4}, "Ni 3d": {"electrons_per_atom": 8.8, "centre_eV": -2.25, "lower_mark_eV": -4.1, "upper_mark_eV": -0.7}, "Ru 4d": {"electrons_per_atom": 7.4, "centre_eV": -2.92, "lower_mark_eV": -4.9, "upper_mark_eV": -0.6}}, "states_at_the_fermi_level_per_eV_per_atom": 0.99, "mean_states_per_eV_per_atom_in_ranges_from_the_fermi_level": {"−1.5 to 0 eV": 1.46, "−0.3 to 0 eV": 1.06, "0 to 0.3 eV": 0.95, "0 to 1.5 eV": 0.86}, "shares_at_the_fermi_level_percent": {"Ni 3d": 50, "V 3d": 21, "Ru 4d": 20, "the rest": 9}, "states_at_the_fermi_level_per_eV_per_atom_of_its_element": {"V 3d": 0.82, "Ni 3d": 0.99, "Ru 4d": 0.8}}, "structure": {"cell": {"a": 3.674, "c": 7.049}, "sites": [["V", "2a", 0, 0, 0], ["Ni", "2b", 0, 0, 0.5], ["Ni", "2c", 0, 0.5, 0.25], ["Ru", "2d", 0, 0.5, 0.75]], "relaxed_in": "r²SCAN", "starting_structure": "a calculated one from the Alexandria database"}, "ground_state": {"method": "r²SCAN", "program": "our DFT code", "energy_above_hull_meV_per_atom": 77, "magnetic_order": "ferrimagnetic"}, "notes_on_the_results": {"notes": ["Within 1.5 eV of the Fermi level the density of states, per eV and atom and averaged over about 0.1 eV, is highest (2.05) at the lower end of that range. Within 1.5 eV of the Fermi level it is lowest (0.70) at +0.45 eV.", "The remaining notes are on the crystal's structure and ground state.", "DFT often gives a metal weak moments that the real one lacks, so this one's may not be real."]}, "run_times": {"this_property": ["Our DFT code, r²SCAN single point with density of states (4 atoms, 11×11×11 k-mesh, 20×20×20 k-mesh for the density of states, spin-polarised): 28 s on 16 vCPUs (AMD EPYC)."]}}